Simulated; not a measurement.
{"formula": "LiCoAsO4", "space_group": "Pnma", "property": "relaxed structure and formation energy", "method": {"name": "r²SCAN+U (U = 2.3 eV on Co)", "program": "dft", "known_error": "On oxides and halides with a U in our tests, it missed measured formation enthalpies by 0.03 eV per atom and volumes by 1% on average. Its competing phases and elements may have used any of our builds. Put on one zero, their energies agreed within 0.13 meV per atom in nine of ten, but about one magnetic run in fifty ended in another state."}, "notes": ["A learned potential took the relaxation's first steps, and DFT finished it. No distortion of lower symmetry was looked for, except any that an order of spins or orbitals brings, so the crystal may be unstable against one.", "The hull is built from a list of measured and predicted phases of these elements, in the same method. Most of those were relaxed by a learned potential and then loosely by DFT, which in a few left the potential's cell as it was.", "The energies of the metals with a U, and of O₂, F₂ and Cl₂, each have a shift that is fitted to measured formation enthalpies.", "A label such as O1 counts that element's sites, in the structure's order.", "The formation energy is relative to bcc Li, Co's fitted energy, black As (not its usual form) and O₂'s fitted energy.", "In our tests on oxides, the gap in r²SCAN with a U missed measured ones by 0.5 eV on average, and was about as often too wide as too narrow.", "r²SCAN+U can choose the wrong magnetic order, or give one to a crystal that really has none."], "caution": "Some of these results are doubtful; see the notes after them.", "structure": {"cell": {"a": 10.439, "b": 5.99, "c": 4.89}, "sites": [["Li", "4a", 0, 0, 0], ["Co", "4c", 0.2224, 0.25, 0.4888], ["As", "4c", 0.4053, 0.25, 0.932], ["O", "4c", 0.0534, 0.25, 0.71], ["O", "4c", 0.4044, 0.25, 0.2741], ["O", "8d", 0.1701, 0.5312, 0.2752]], "relaxed_in": "r²SCAN+U (U = 2.3 eV on Co)", "before_relaxation": {"source": "a calculated one from the Materials Project", "space_group": "Pnma", "cell": {"a": 10.599, "b": 6.05, "c": 4.964}, "sites": [["Li", "4a", 0, 0, 0], ["Co", "4c", 0.2228, 0.25, 0.4945], ["As", "4c", 0.4045, 0.25, 0.938], ["O", "4c", 0.0527, 0.25, 0.7068], ["O", "4c", 0.4041, 0.25, 0.2821], ["O", "8d", 0.1719, 0.53, 0.2795]]}}, "values": {"formation_energy_eV_per_atom": -1.707, "energy_above_hull_meV_per_atom": 6, "band_gap_eV": 2.99, "gap_is_direct": true, "least_direct_gap_eV": 2.99, "density_g_per_cm3": 4.45, "volume_Å3_per_atom": 10.92, "magnetic_order": "antiferromagnetic", "kind_of_order_is_decided_in_this_method": true, "net_moment_μB_per_formula_unit": 0.0, "dimensions_of_bonding": 3, "is_polar": false, "nearest_neighbours_Å": {"As–O": 1.67, "Co–O": 2.06, "Li–O": 2.11}, "neighbours": {"Li": "6 O (2 at 2.11, 2 at 2.14 and 2 at 2.24 Å) [LiO₆ octahedron, angles 75 to 105°]", "Co": "6 O at 2.06 to 2.22 Å [CoO₆ octahedron, angles 72 to 110°]", "As": "4 O (1 at 1.67, 1 at 1.69 and 2 at 1.71 Å) [AsO₄ tetrahedron, angles 100 to 116°]", "O1": "1 As at 1.69 Å, 1 Co at 2.07 Å and 2 Li at 2.14 Å", "O2": "1 As at 1.67 Å, 2 Li at 2.11 Å and 1 Co at 2.17 Å", "O3": "1 As at 1.71 Å, 2 Co at 2.06 and 2.22 Å and 1 Li at 2.24 Å"}, "shortest_distances_of_other_pairs_Å": {"Li–Li": 2.99, "Li–Co": 3.26, "Co–Co": 3.91}, "lowest_mixture_of_other_formulas": [{"formula": "Co3(AsO4)2", "space_group": "P2_1/c", "share_of_atoms": 0.619, "formation_energy_eV_per_atom": -1.437, "structure_is_from": "the Materials Project"}, {"formula": "Li3AsO4", "space_group": "Pmn2_1", "share_of_atoms": 0.381, "formation_energy_eV_per_atom": -2.161, "structure_is_from": "the Materials Project"}], "energy_above_that_mixture_meV_per_atom": 6}, "notes_on_the_results": {"notes": ["Through its 6 O, Li shares edges with 2 Li, 2 Co and 2 As, and corners with 4 Co and 2 As. Through its 6 O, Co shares edges with 2 Li and 1 As, and corners with 4 Li, 4 Co (Co–O–Co 132°) and 4 As. Through its 4 O, As shares edges with 2 Li and 1 Co, and corners with 2 Li and 4 Co.", "Another structure of this formula, one from the Materials Project in space group Imma, lies 4 meV per atom above the crystal, which counts as a tie, and its volume is about 10% smaller.", "The relaxed crystal is itself among the listed phases, one from the Materials Project, and the Materials Project or the COD lists a sample in its space group.", "Occupations of the d shells' natural orbitals, out of 1 for each spin, with U = 2.3 eV on Co: Co, majority 1.00 × 3, 0.99 × 2 and minority 1.00, 0.99, 0.10 × 2, 0.04.", "The electrons with a U may settle in several states, and this is the lowest that a search found in this cell.", "The band gap is direct, at Γ."]}, "run_times": {"relaxation_and_ground_state": ["The learned potential PET-OMat, first guess at the structure, which DFT may not use (28 atoms): 12 s on 4 vCPUs (AMD EPYC).", "r²SCAN+U single point, 10 runs (28 atoms): from 13 s (36 k-points, light settings) to 80 s (120 k-points, spin-polarised) on 4 vCPUs, summing to 5.4 min.", "r²SCAN+U single point, 12 runs (spin-polarised): from 9 s (28 atoms, 18 k-points, light settings) to 26 s (28 atoms, 120 k-points) on 16 vCPUs, summing to 3.3 min.", "r²SCAN+U search for the lowest filling of the orbitals, 2 runs (28 atoms, 8 k-points, spin-polarised, light settings): 17 s to 11 min each on 4 vCPUs.", "r²SCAN+U relaxation (28 atoms, 36 k-points, spin-polarised, 6 steps): 33 s on 4 vCPUs (AMD EPYC 9R45).", "r²SCAN+U single point with band energies, 2 runs (28 atoms, 120 k-points, spin-polarised): 36 s (bands at 4 k-points) and 67 s (bands at 72 k-points) on 16 vCPUs.", "Together these used 2.5 vCPU-hours."]}}